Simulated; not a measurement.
{"formula": "Y4SiSe3", "space_group": "Pm-3m", "property": "Bader charges", "method": {"name": "r²SCAN, with Bader's analysis of the density", "program": "our DFT code", "known_error": "In our tests on over 100 crystals, our DFT code's and VASP's mean charges of an element differed by 0.01 e in the median, and by about 0.3 e at most, in perchlorates, where our DFT code's match a calculation with all the electrons."}, "notes": ["A Bader charge is not an oxidation state: in a salt it's usually smaller, and in an alloy it also counts how the atoms share the space.", "Our own script averages the atoms' charges, and gives any maximum of the density on a bond between two like atoms of a non-metal or metalloid to those atoms.", "Electrons between the atoms, as in an electride, count as an atom's unless the density has a maximum there."], "structure": {"cell": {"a": 5.786}, "sites": [["Y", "1a", 0, 0, 0], ["Y", "3c", 0, 0.5, 0.5], ["Si", "1b", 0.5, 0.5, 0.5], ["Se", "3d", 0.5, 0, 0]], "relaxed_in": "r²SCAN", "starting_structure": "a calculated one from the Alexandria database"}, "values": {"mean_charges_e": {"Y": 1.73, "Si": -2.11, "Se": -1.6}, "mean_basin_volumes_Å3": {"Y": 16.1, "Si": 35.1, "Se": 31.5}}, "ground_state": {"method": "r²SCAN", "program": "our DFT code", "energy_above_hull_meV_per_atom": 19, "magnetic_order": "none"}, "notes_on_the_results": {"notes": ["The remaining notes are on the crystal's structure and ground state.", "The crystal lies 19 meV per atom above another structure of this formula, one built by analogy with a form of Y₄SiS₃, in space group I4/mmm."]}, "run_times": {"this_property": ["Our DFT code, r²SCAN single point with Bader charges (8 atoms, 500 k-points): 16 s on 4 vCPUs (Intel Xeon)."]}}